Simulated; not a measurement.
{"formula": "Ru2HfSn", "space_group": "Fm-3m", "property": "an error bar on a formation energy", "method": {"name": "BEEF-vdW's ensemble, starting from the crystal as relaxed in r²SCAN", "program": "VASP 6.6.1", "settings": {"compare": "elements"}, "run_in": "BEEF-vdW", "as_run": ["Energies in BEEF-vdW, by VASP. Each spread is one standard deviation over its ensemble of functionals, with the structures and densities held.", "The crystal was relaxed again in BEEF-vdW, without spin, as its ground state had no moments, and its volume grew by 2.7%."], "by_quantity": ["formation energy: BEEF-vdW, with its ensemble's spread"], "in_general": "The crystal, its elements and competing phases are relaxed in BEEF-vdW, which has an ensemble of variants (Wellendorff et al., 2012). All variants are GGAs with the same dispersion, so their spread misses shared errors. Of our 124 nonmagnetic compounds, 65% had a measured enthalpy within one spread. BEEF-vdW's formation enthalpies averaged 0.18 eV per atom too shallow for insulators, 0.12 for carbides, nitrides and borides, and about right for intermetallics. VASP gives the energies, their parts, forces and stresses, and ASE makes the ensemble's members from the parts. Our own scripts step the structures to their minima, take differences between phases, and work out the members' spread and shares."}, "notes": ["Energies in BEEF-vdW, by VASP. Each spread is one standard deviation over its ensemble of functionals, with the structures and densities held.", "It wasn't set against any competing phase."], "structure": {"cell": {"a": 6.403}, "sites": [["Ru", "8c", 0.25, 0.25, 0.25], ["Hf", "4a", 0, 0, 0], ["Sn", "4b", 0.5, 0.5, 0.5]], "relaxed_in": "r²SCAN", "starting_structure": "a calculated one from the Materials Project"}, "values": {"formation_energy_in_BEEF-vdW_in_eV_per_atom": -0.618, "spread_of_the_formation_energy_over_BEEF-vdW's_ensemble_in_eV_per_atom": 0.089}, "notes_on_the_results": {"notes": ["The crystal was relaxed again in BEEF-vdW, without spin, as its ground state had no moments, and its volume grew by 2.7%.", "Formation energy: −0.618 eV per atom, with a spread of 0.089, from hcp Ru (space group P6_3/mmc), hcp Hf (space group P6_3/mmc) and grey Sn (space group Fd-3m)."], "on_the_method": {"uncertainty_of_the_calculation": {"formation energy": "0.09 eV per atom"}}}, "run_times": {"this_calculation": ["VASP, BEEF-vdW single point (4 atoms, 4×4×4 k-mesh, light settings): 11 s on 16 vCPUs (Intel Xeon).", "The learned potential PET-OMat, finite-difference Hessian to precondition DFT's relaxation, 2 runs (4 atoms): 10 to 11 s each on 4 vCPUs (AMD EPYC).", "VASP, BEEF-vdW relaxation, 2 runs (4 atoms, 3 steps): 69 s (7×7×7 k-mesh) and 2.3 min (12×12×12 k-mesh) on 16 vCPUs (AMD EPYC).", "VASP, BEEF-vdW single point with its error ensemble, 4 runs: from 26 s (2 atoms, 4,719 k-points) to 77 s (2 atoms, 3,179 k-points) on 16 vCPUs, summing to 3.0 min.", "Together these used 1.8 vCPU-hours."]}}